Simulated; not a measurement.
{"formula": "Y2MnS4", "space_group": "Cmc2_1", "property": "refractive index and optical absorption", "method": {"name": "r²SCAN by independent particles, moved to HSE06's gap, without excitons, local fields, phonons or spin–orbit coupling", "program": "dft", "known_error": "We have no test on magnets, and in our tests on 54 other crystals with direct gaps over 1.2 eV, it missed the refractive index measured below the gap by 3% on average."}, "notes": ["In a magnet one shift for all transitions is crude, and those within an ion's own shell, which colour many such crystals, are missing.", "The onsets share the error of HSE06's gap. In our tests on eight chalcogenides of divalent manganese, HSE06 missed the measured gap by 0.3 eV on average, and was about 1 eV too narrow in the one oxide.", "The remaining notes are on the crystal's structure and ground state.", "r²SCAN can choose the wrong magnetic order, or give one to a crystal that really has none."], "caution": "Some of these results are doubtful; see the notes after them.", "structure": {"cell": {"a": 3.788, "b": 12.413, "c": 12.843}, "sites": [["Y", "4a", 0, 0.1182, 0], ["Y", "4a", 0, 0.3612, 0.2033], ["Mn", "4a", 0, 0.3745, 0.8393], ["S", "4a", 0, 0.0125, 0.7906], ["S", "4a", 0, 0.2599, 0.3901], ["S", "4a", 0, 0.2909, 0.6505], ["S", "4a", 0, 0.462, 0.0171]], "relaxed_in": "r²SCAN", "starting_structure": "a calculated one from the Materials Project"}, "values": {"refractive_index_at_long_wavelengths": 2.5, "electronic_permittivity": 6.23, "refractive_index_at_589_nm": 2.65, "refractive_index_at_589_nm_by_polarisation": {"along a": 2.69, "along b": 2.66, "along c": 2.61}, "birefringence_at_long_wavelengths": 0.068, "birefringence_at_589_nm": 0.085, "abbe_number": null, "onset_of_direct_absorption_at_1_per_μm_eV": 2.63, "onset_above_band_gap_eV": 0.56, "onset_of_direct_absorption_at_10_per_μm_eV": 3.47, "direct_absorption_at_589_nm_per_μm": 0, "efficiency_of_an_ideal_solar_cell_0.5_μm_thick_by_direct_absorption_percent": 9.4}, "ground_state": {"method": "r²SCAN", "program": "dft", "energy_above_hull_meV_per_atom": 37, "magnetic_order": "antiferromagnetic"}, "notes_on_the_results": {"notes": ["Every transition is moved up by 0.84 eV, which makes the least direct gap 2.24 eV, as in HSE06. The band gap in HSE06 is 2.07 eV, and without phonons nothing is absorbed between the two.", "The transition across r²SCAN's least direct gap is weak: its Kane energy 2|p|²/m is 0.11 eV, as a mean over polarisations (0.00 along a, 0.31 along b and 0.00 along c). The first transition at that point whose mean Kane energy is 1 eV or more lies 2.12 eV higher.", "Direct absorption that is under 1 per μm, but can still matter in a thick piece, begins at the least direct gap of 2.24 eV.", "Some polarisation reaches 1 per μm at 2.47 eV, and at 2.74 eV all of them do, a spread of 0.27 eV. By axis, it is first reached at 2.74 eV along a, 2.48 eV along b and 2.68 eV along c.", "Up to 9 eV, the mean ε₂, smoothed by 0.1 eV, has a peak of 8.8 at 5.4 eV.", "The mean index rises by 0.1439 from 656 to 486 nm, for an Abbe number of 11.5, which doesn't count, since the crystal absorbs at or near those wavelengths.", "Sunlight (AM1.5G) offers 13.2 mA/cm² above the band gap of 2.07 eV, of which a film 500 nm thick on a mirror, with no reflection at its front, absorbs 5.9 by direct transitions. With only the radiative loss of a perfect absorber with that gap, a film's efficiency would be 9.4%.", "The order of its spins splits polarisations that the given structure makes alike, so the spread of the onsets is unsure, and the birefringence may owe something to that order.", "The remaining notes are on the crystal's structure and ground state.", "Another structure of this formula, one built by analogy with a form of Lu₂MnS₄, in space group Fd-3m, lies 16 meV per atom below the crystal.", "Without a U, the gap in r²SCAN of a compound with moments on an open d shell can be several times too narrow."]}, "run_times": {"this_property": ["HSE06 single point with band energies (28 atoms, 15 k-points, bands at 8 k-points, spin-polarised): 2.0 min on 32 vCPUs (AMD EPYC).", "r²SCAN single point with independent-particle optics (28 atoms, 90 k-points, 296 bands, k·p interpolation between the k-points, spin-polarised): 6.3 min on 16 vCPUs (AMD EPYC).", "r²SCAN single point with independent-particle optics (28 atoms, 90 k-points, 1 k-point for the optics, 100 empty bands, spin-polarised): 2.0 min on 16 vCPUs (AMD EPYC).", "Together these used 3.3 vCPU-hours."]}}